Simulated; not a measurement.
{"formula": "CoSn2", "space_group": "C2/m", "property": "optical response and colour of a metal", "method": {"name": "r²SCAN", "program": "dft", "known_error": "In our tests on 21 metals, its reflectance near 633 nm missed the measured one by 4 percentage points in the median, but by 19 to 28 in copper, TiN and AuAl₂, and in an earlier test by 38 in VN."}, "notes": ["The spectrum is that of independent particles, without local fields or spin–orbit coupling. The free electrons' damping isn't calculated, but taken as 0.1 eV. The transitions between bands are smeared by 0.1 eV, and their lifetimes, which would smooth peaks and dips, are left out.", "A reflectance is a flat surface's at normal incidence, and the colour is that of its mirror reflection in daylight. They and ε are means over polarisations. The film is free-standing and has that mean ε, and the sunlight is AM1.5G. The sphere is far smaller than the wavelength, and a value for a range is a mean over photon energy. The dip is the lowest clear local minimum from 390 to 750 nm, and its place is only rough.", "The lowest plasmon is taken as the first energy at which ε₁ rises through zero with an ε₂ under 2, or under 5 if that zero is sharp. The strongest peak of energy loss can lie far higher. Over 8 eV ε₁ often grazes zero, so the plasmon can be many eV wide, and another zero could have counted. Its energy hasn't been tested against measurement.", "The remaining notes are on the crystal's structure and ground state.", "r²SCAN puts the magnetic metals Cr, Fe and Co too low in energy beside many of their compounds, so one that has been made can seem unstable, most of all where that element is among its competing phases. r²SCAN puts grey tin, the reference for Sn, about 0.1 eV per atom too far below white tin, the metal (against the real difference in Mehl et al., arXiv:2010.07168). So a metal's formation energy can be about 0.1 eV too high for each Sn atom, as our fit to measured intermetallics also finds, with a wide scatter. That changes its energy above the hull only where elemental Sn is a competing phase."], "caution": "The crystal's structure or ground state is in some doubt; see the notes after the results.", "structure": {"cell": {"a": 12.57, "b": 4.038, "c": 4.934, "beta": 102.21}, "sites": [["Co", "4i", 0.2095, 0, 0.3397], ["Sn", "4i", 0.1744, 0, 0.8207], ["Sn", "4i", 0.4197, 0, 0.6909]], "relaxed_in": "r²SCAN", "starting_structure": "a calculated one from the Alexandria database"}, "values": {"unscreened_plasma_energy_of_free_electrons_eV": 3.83, "least_unscreened_plasma_energy_over_polarisations_eV": 2.93, "polarisation_of_plasmon_and_onset": "in the direction in which the crystal conducts best", "lowest_plasmon_eV": 14.58, "interband_onset_eV": null, "reflectance_percent": {"450 nm": 51, "550 nm": 52, "633 nm": 51, "650 nm": 51}, "permittivity_at_633_nm": {"ε1": 3.6, "ε2": 21}, "dip_in_reflectance": {"wavelength_nm": 460, "reflectance_percent": 51}, "interband_ε2": {"0.5 eV": 48, "0.75 eV": 48, "1 eV": 40, "1.25 eV": 32, "1.5 eV": 25, "2 eV": 20, "3 eV": 22, "5 eV": 8.5}, "colour_CIELAB": {"L*": 77, "a*": 0, "b*": 1, "C*": 1}, "sunlight_absorbed_by_an_opaque_piece_percent": 43, "daylight_through_a_10_nm_film_percent": 22, "width_of_hyperbolic_range_eV": 0.0, "absorption_of_a_small_sphere_in_water_um2_per_um3": {"400 to 700 nm": 11, "700 to 1350 nm": 5.0}, "mean_interband_ε2_from_800_to_2500_nm": 38}, "ground_state": {"method": "r²SCAN", "program": "dft", "energy_above_hull_meV_per_atom": 152, "magnetic_order": "none"}, "notes_on_the_results": {"notes": ["The free electrons' plasma energy is 3.83 eV (4.2 at 13° from c, 4.2 along b and 2.9 at 25° from a). The plasmon is given for light polarised in the direction in which the crystal conducts best. That polarisation's ε₁ first rises through zero at 1.91 eV, but with an ε₂ of 26 that is too damped to count as a plasmon. The lowest zero that is sharp, or has little loss, is the plasmon at 14.58 eV.", "For light polarised in the direction in which the crystal conducts best, the ε₂ of the transitions between bands is already over 1 at 0.3 eV, the lowest energy that is looked at, so no onset is given. A clear window, in which it stays under 1 just above the plasmon, is looked for only where the plasmon lies under 5 eV.", "At 633 nm, by axis, ε is −0.75 + 26i at 32° from c, 3.5 + 18i along b and 8.0 + 18i at 45° from a. Depending on the polarisation, the reflectance runs from 47 to 58%, a contrast of 11 points.", "The absorption of a small sphere of it in water has no strong, clear peak between 0.5 and 5 eV, but rises to 58 μm² per μm³ by 5 eV. The sphere's plasmon needs ε₁ near −3.5 and a small ε₂.", "From 0.43 eV to 3.29 eV, ε₁ is negative for one polarisation and positive for another. But to count as hyperbolic it has to be larger in size than ε₂ in both, and no such range is 0.05 eV wide. Within that stretch it comes nearest at 0.56 eV, where ε is −18 + 42i along b and 14 + 36i at 28° from a.", "The remaining notes are on the crystal's structure and ground state.", "Another structure of this formula, one built by analogy with a form of IrSn₂, in space group Fm-3m, lies 94 meV per atom below the crystal.", "Another structure of this formula, a measured one (COD 1524261) in space group I4/mcm, lies 38 meV per atom below the crystal."]}, "run_times": {"this_property": ["r²SCAN single point with independent-particle optics (6 atoms, 540 k-points, 270-point k-mesh for the optics, 92 bands, k·p interpolation between the k-points): 2.3 min on 4 vCPUs (Intel Xeon)."]}}